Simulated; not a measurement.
{"formula": "La2PaPuN6", "space_group": "P2_1/c", "property": "band gap", "method": {"name": "HSE06, without phonons or spin–orbit coupling", "program": "dft", "known_error": "We have no test on such magnets, and in our tests on four magnetic dioxides of actinides HSE06 missed the measured gap by 0.3 eV on average."}, "notes": ["Whether the gap is direct is judged in the zone of the magnetic cell, which is twice as large as the crystal's primitive cell and folds its bands.", "HSE06 with spin–orbit coupling isn't set up here for magnets.", "The remaining notes are on the crystal's structure and ground state.", "Few compounds of Pa have been made, so a missing competing phase is likelier than usual.", "A partly filled 5f shell has several states in r²SCAN, and a calculation can end in one that is up to 0.1 eV per atom above the lowest, with another gap and another ranking of the magnetic orders.", "r²SCAN puts the filled 5f levels of plutonium too high and the empty ones too low, so the real gap may be much wider than r²SCAN's.", "The ground state's band edges weren't searched for again with spin–orbit coupling, so its gap with that may be too wide. The ground state's two gaps alone don't show whether spin–orbit coupling has inverted the bands.", "r²SCAN can choose the wrong magnetic order, or give one to a crystal that really has none."], "caution": "The crystal's structure or ground state is in some doubt; see the notes after the results.", "values": {"band_gap_eV": 1.89, "gap_type": "indirect", "least_direct_gap_eV": 1.92, "band_gap_with_spin_orbit_eV": null}, "structure": {"cell": {"a": 5.958, "b": 6.012, "c": 10.33, "beta": 124.89}, "sites": [["La", "4e", 0.2585, 0.0359, 0.7505], ["Pa", "2a", 0, 0, 0], ["Pu", "2d", 0.5, 0, 0.5], ["N", "4e", 0.1651, 0.0261, 0.2589], ["N", "4e", 0.276, 0.696, 0.0471], ["N", "4e", 0.3444, 0.2136, 0.0518]], "relaxed_in": "r²SCAN", "starting_structure": "a calculated one from the Alexandria database"}, "ground_state": {"method": "r²SCAN", "program": "dft", "energy_above_hull_meV_per_atom": 41, "band_gap_eV": 1.01, "band_gap_with_spin_orbit_eV": 0.61, "magnetic_order": "antiferromagnetic"}, "notes_on_the_results": {"notes": ["Spin–orbit coupling, which is left out, splits the 5f bands of protactinium and plutonium, and may change this gap markedly.", "The remaining notes are on the crystal's structure and ground state.", "The ground state's moments on plutonium are the spins alone, without the orbital moments that spin–orbit coupling brings. The real moments on plutonium, and their order, may be quite different, or they may vanish."]}, "run_times": {"this_property": ["HSE06 single point with band energies (40 atoms, 12 k-points, bands at 6 k-points, spin-polarised): 20 min on 32 vCPUs (Intel Xeon).", "PBEsol+U single point, 2 runs (40 atoms, 9 k-points, spin-polarised): 82 to 99 s each on 4 vCPUs (Intel Xeon).", "PBEsol+U search for the lowest filling of the orbitals (40 atoms, 9 k-points, spin-polarised, light settings): 11 min on 4 vCPUs (Intel Xeon).", "HSE06 single point (40 atoms, 12 k-points, spin-polarised): 16 min on 32 vCPUs (Intel Xeon).", "Together these used 20 vCPU-hours."]}}